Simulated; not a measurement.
{"formula": "Li4Cr3Sn5O16", "space_group": "Cm", "property": "Bader charges", "method": {"name": "r²SCAN+U (U = 1 eV on Cr), with Bader's analysis of the density", "program": "our DFT code", "known_error": "In our tests on over 100 crystals, our DFT code's and VASP's mean charges of an element differed by 0.01 e in the median, and by about 0.3 e at most, in perchlorates, where our DFT code's match a calculation with all the electrons."}, "notes": ["Sites are numbered by element in the order of the structure's list, and are given only where an element's atoms differ by 0.05 e or more.", "A Bader charge is not an oxidation state: in a salt it's usually smaller, and in an alloy it also counts how the atoms share the space.", "Our own script averages the atoms' charges, and gives any maximum of the density on a bond between two like atoms of a non-metal or metalloid to those atoms.", "Electrons between the atoms, as in an electride, count as an atom's unless the density has a maximum there.", "The values leave out spin–orbit coupling.", "The remaining notes are on the crystal's structure and ground state.", "r²SCAN+U can choose the wrong magnetic order, or give one to a crystal that really has none."], "caution": "The crystal's structure or ground state is in some doubt; see the notes after the results.", "structure": {"cell": {"a": 10.51, "b": 6.111, "c": 9.788, "beta": 90.27}, "sites": [["Li", "2a", 0, 0, 0], ["Li", "2a", 0.0025, 0, 0.4905], ["Li", "2a", 0.3202, 0, 0.3923], ["Li", "2a", 0.657, 0, 0.9074], ["Cr", "2a", 0.1576, 0, 0.718], ["Cr", "4b", 0.0749, 0.2555, 0.2153], ["Sn", "2a", 0.32, 0, 0.9989], ["Sn", "2a", 0.6488, 0, 0.4879], ["Sn", "2a", 0.8214, 0, 0.2154], ["Sn", "4b", 0.4041, 0.2474, 0.7178], ["O", "2a", 0.1524, 0, 0.1049], ["O", "2a", 0.3179, 0, 0.6067], ["O", "2a", 0.4735, 0, 0.8471], ["O", "2a", 0.5062, 0, 0.3306], ["O", "2a", 0.6528, 0, 0.1095], ["O", "2a", 0.8285, 0, 0.5968], ["O", "2a", 0.9947, 0, 0.3086], ["O", "2a", 0.9939, 0, 0.8176], ["O", "4b", 0.0699, 0.2399, 0.6017], ["O", "4b", 0.2273, 0.2739, 0.3393], ["O", "4b", 0.2491, 0.2235, 0.8475], ["O", "4b", 0.4123, 0.258, 0.0981]], "relaxed_in": "r²SCAN+U (U = 1 eV on Cr)", "starting_structure": "a calculated one from the Materials Project"}, "values": {"mean_charges_e": {"Li": 0.9, "Cr": 1.82, "Sn": 2.46, "O": -1.33}, "charges_of_unlike_sites_e": {"Cr1": 1.74, "Cr2": 1.85, "Sn1": 2.51, "Sn2": 2.36, "Sn3": 2.5, "Sn4": 2.47, "O1": -1.33, "O2": -1.33, "O3": -1.34, "O4": -1.3, "O5": -1.31, "O6": -1.35, "O7": -1.33, "O8": -1.35, "O9": -1.34, "O10": -1.32, "O11": -1.34, "O12": -1.34}, "mean_basin_volumes_Å3": {"Li": 3.1, "Cr": 8.1, "Sn": 10.6, "O": 14.1}}, "ground_state": {"method": "r²SCAN+U", "program": "our DFT code", "energy_above_hull_meV_per_atom": 63, "magnetic_order": "antiferromagnetic"}, "notes_on_the_results": {"notes": ["The remaining notes are on the crystal's structure and ground state.", "The crystal comes out as a metal with its U, which suits insulators: a U favours moments, and an order of charges or orbitals that would open a gap can be missed."]}, "run_times": {"this_property": ["Our DFT code, r²SCAN+U single point with Bader charges (56 atoms, 144 k-points, spin-polarised): 9.9 min on 16 vCPUs (Intel Xeon)."]}}